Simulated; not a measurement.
{"material": "amorphous SiO₂/largely crystalline HfO₂ with an oxide layer of 50% La and 50% Y", "family": "dipole layers between amorphous silica and largely crystalline hafnia", "design": {"dopant": "Y", "codopant": "La", "share": 50}, "added_cations_1e14_per_cm2": {"La": 3.63, "Y": 3.63}, "method": "Learned potentials made this structure. NEP89 quenched the two films, and PET-MAD relaxed them, and then, with every mass set to 25 u, melted the middle of the stack at 5000 K, held it at 3200 K for 4.5 ps, cooled it to 1400 K in 9 ps and then to 100 K, and relaxed it. r²SCAN at 500 eV (PAW, Γ point, dipole correction) then relaxed it for up to 12 steps, towards 0.12 eV/Å. Atoms tagged 0 stayed where the potentials put them, and those tagged 2 moved as one body. The undoped stacks' and crystalline oxides' values were calculated beforehand in the DFT code, with the same PAW files. A threshold shift is the vacuum step of a blank, which is the same stack with a layer of HfO₂, less this stack's.", "check_against_measurements": "This method missed its check: for six elements, differences between mean shifts were 0.32 V off, where 0.25 was allowed and predicting no change gives 0.44. That supports a large change's direction, and not its size. The other quantities are unchecked. Measured with Y alone, in other stacks: −0.14 V for 0.1 nm of its oxide, and −0.22 V for 0.7 nm (Zheng et al., IEEE Transactions on Electron Devices, 2022).", "limits": "There is no silicon channel, gate metal or fixed charge, and the layer was put at the interface by hand. The potentials have no explicit long-range electrostatics. PET-MAD's energies favour large dipoles more than r²SCAN's do, so it probably exaggerates differences between layers. The slab's free faces can set its gap. The melt's height is fixed by an assumed volume for each oxide, which the added thickness mostly repeats.", "note": "This is one small glass. Its step scatters from glass to glass by 0.6 to 1.2 V, depending on the layer, so only the mean of many is a prediction. A state's shares are as the DFT code divides it among the atoms, and another division would give other shares.", "zero_of_the_shifts": "The blank only adds HfO₂ to HfO₂, which should shift nothing, yet its vacuum step lies 0.26 ± 0.05 V from that of the stack with no layer, for an unknown cause. So the zero of these shifts is unsure by about that much, and those from the blank were mostly more negative than the measured ones.", "threshold_shift_of_all_cells_V": {"mean": -0.47, "standard_error": 0.073, "cells": 127, "mean_from_the_stack_with_no_layer": -0.209}, "r2SCAN": {"vacuum_step_hafnia_less_silica_eV": -2.119, "slab_gap_eV": 3.436, "highest_filled_state_shares": {"O": 0.91, "Si": 0.01, "Hf": 0.01, "Y": 0.03, "La": 0.04}, "lowest_empty_state_shares": {"O": 0.39, "Si": 0.0, "Hf": 0.6, "Y": 0.0, "La": 0.0}, "threshold_shift_V": 0.53, "largest_force_left_eV_per_angstrom": 0.478, "dopants": {"La": {"effective_coordination_number": 4.84, "oxygen_bond_angstrom": 2.41, "share_of_its_oxygens_on_Si": 0.53, "share_of_its_oxygens_on_Hf": 0.37}, "Y": {"effective_coordination_number": 5.37, "oxygen_bond_angstrom": 2.267, "share_of_its_oxygens_on_Si": 0.25, "share_of_its_oxygens_on_Hf": 0.65}}, "Si_O_Si_bridges": 43, "oxygens_on_one_Si": 10, "O_O_bonds": 0}, "structure_from_the_learned_potentials": {"cell_angstrom": [10.5, 10.5, 29.0], "elements": "O Si O O Si O O O O O O O Si Si O O Si Si O O Si O O O O O O Si Si O Si Si O Si Si Si O Si O O O Si Si O O O O O Si Si O O Si Si O O O O O O Si O O O O Si O O O O Si O O O O Hf O O Hf O O O O O O O Hf O O O O O O Hf O O O O Hf O O O Hf Hf O O Hf Hf O O O O O O O O Hf O Hf O Hf Hf O Hf O Hf O Hf O Hf Hf O Hf O O Hf O Hf Hf O O Hf O Hf O O Y Y O O O O O Y La O La La O La O O O Y", "tags": "11101010001001110000010010011111101100010101111100010010000101001011001012222211221111222121212211221211112221111112122212222121211121212221121111111111111111111111", "positions_angstrom": [[3.509, 5.859, 9.896], [1.636, 8.012, 11.885], [0.264, 1.639, 9.853], [10.174, 3.996, 5.029], [2.652, 2.827, 12.652], [6.128, 1.006, 5.507], [5.594, 1.362, 10.02], [4.032, 7.667, 8.13], [0.287, 7.834, 7.345], [8.171, 8.088, 7.694], [6.405, 7.615, 14.905], [9.475, 1.37, 5.42], [5.433, 10.312, 6.401], [3.562, 4.354, 9.351], [9.733, 8.548, 9.669], [9.404, 10.492, 11.337], [9.619, 8.668, 8.095], [2.504, 10.096, 6.663], [2.319, 4.42, 5.407], [2.261, 8.677, 5.861], [0.765, 8.012, 5.8], [6.872, 6.911, 9.769], [1.303, 0.606, 6.29], [10.314, 9.224, 5.19], [7.914, 8.411, 11.662], [5.412, 8.695, 6.084], [7.575, 3.194, 5.331], [2.807, 5.558, 13.467], [5.168, 2.542, 11.121], [4.884, 3.765, 10.085], [7.17, 6.987, 11.374], [9.232, 1.326, 10.446], [10.338, 4.206, 9.626], [4.936, 7.294, 6.826], [5.636, 6.594, 13.882], [0.84, 3.105, 10.3], [6.409, 2.52, 7.633], [6.594, 1.3, 8.694], [6.242, 6.45, 7.273], [2.322, 3.375, 9.719], [8.523, 5.543, 8.253], [9.379, 8.894, 11.208], [10.264, 0.127, 6.074], [8.092, 1.162, 9.281], [1.175, 3.033, 11.925], [2.352, 9.326, 12.452], [8.135, 5.795, 11.82], [4.471, 8.549, 10.447], [9.132, 2.937, 5.737], [0.816, 5.0, 5.661], [6.099, 10.469, 7.884], [2.054, 7.897, 10.27], [6.217, 2.586, 6.008], [9.75, 4.507, 8.127], [1.95, 6.572, 12.576], [9.269, 3.171, 7.342], [0.504, 5.069, 7.259], [4.152, 6.164, 5.95], [0.719, 6.55, 5.097], [6.104, 2.784, 12.38], [3.755, 4.588, 6.18], [1.188, 4.416, 20.11], [2.544, 9.824, 8.255], [3.454, 4.271, 7.744], [0.022, 8.159, 12.054], [7.463, 6.754, 8.266], [8.888, 2.544, 11.389], [3.69, 1.955, 11.675], [3.888, 0.28, 6.26], [4.923, 3.544, 5.682], [3.581, 7.466, 9.681], [9.679, 10.195, 7.537], [0.714, 2.144, 19.163], [2.612, 2.516, 21.951], [10.386, 2.508, 22.146], [4.016, 7.757, 22.441], [2.644, 0.759, 23.902], [7.896, 0.76, 23.902], [10.273, 4.093, 18.642], [6.3, 5.177, 14.279], [10.38, 6.004, 22.15], [7.89, 4.259, 23.917], [8.914, 2.575, 18.182], [6.3, 6.03, 17.976], [3.548, 2.565, 18.351], [8.801, 7.667, 16.481], [9.263, 4.255, 22.441], [2.64, 4.256, 23.912], [0.205, 0.753, 23.961], [6.524, 4.29, 19.853], [2.604, 6.002, 21.954], [6.1, 9.509, 18.055], [7.853, 6.002, 21.956], [7.678, 6.043, 19.759], [7.863, 2.518, 21.956], [10.387, 9.503, 22.142], [6.343, 0.758, 19.929], [3.802, 4.246, 20.29], [1.354, 2.507, 23.533], [7.893, 7.755, 23.907], [3.711, 7.76, 20.291], [5.452, 7.762, 23.971], [4.909, 7.789, 18.445], [10.141, 0.846, 18.084], [7.294, 0.7, 15.394], [9.222, 5.867, 18.315], [4.016, 4.259, 22.441], [6.605, 2.51, 23.538], [5.133, 9.507, 22.149], [3.404, 0.764, 20.237], [8.916, 0.75, 20.223], [8.988, 4.21, 20.319], [8.982, 7.857, 20.092], [1.31, 4.462, 17.383], [3.51, 9.538, 18.388], [0.202, 7.756, 23.966], [4.975, 4.234, 18.414], [5.456, 0.759, 23.964], [9.268, 7.753, 22.438], [5.449, 4.259, 23.97], [7.594, 9.555, 19.763], [4.022, 0.76, 22.437], [2.641, 7.755, 23.908], [6.6, 6.008, 23.541], [5.137, 2.511, 22.148], [7.569, 2.47, 19.757], [5.129, 6.01, 22.155], [2.264, 9.29, 19.898], [2.61, 9.506, 21.953], [2.418, 5.971, 19.951], [10.09, 7.923, 18.037], [6.108, 2.481, 18.062], [1.353, 9.503, 23.533], [4.137, 7.88, 16.587], [7.862, 9.506, 21.954], [2.412, 2.657, 19.956], [0.199, 4.254, 23.967], [9.273, 0.755, 22.436], [6.603, 9.507, 23.535], [1.201, 7.451, 19.542], [4.344, 4.183, 16.478], [1.349, 6.003, 23.537], [6.466, 7.744, 19.902], [4.799, 0.802, 18.441], [5.828, 6.946, 12.312], [3.376, 4.302, 12.627], [2.448, 2.869, 16.149], [2.724, 6.161, 16.386], [3.695, 5.994, 18.41], [8.774, 9.726, 18.003], [8.074, 3.865, 15.485], [1.203, 7.845, 16.799], [2.018, 4.938, 14.738], [7.278, 9.277, 16.117], [8.135, 3.924, 12.919], [4.226, 0.862, 16.477], [6.173, 2.536, 15.374], [2.649, 9.694, 16.057], [1.01, 0.999, 16.639], [3.137, 10.324, 10.363], [2.61, 2.159, 14.103], [3.995, 6.488, 14.166], [0.662, 9.794, 18.877], [7.564, 5.856, 16.076]]}, "structure_after_r2SCAN": {"cell_angstrom": [10.5, 10.5, 29.0], "elements": "O Si O O Si O O O O O O O Si Si O O Si Si O O Si O O O O O O Si Si O Si Si O Si Si Si O Si O O O Si Si O O O O O Si Si O O Si Si O O O O O O Si O O O O Si O O O O Si O O O O Hf O O Hf O O O O O O O Hf O O O O O O Hf O O O O Hf O O O Hf Hf O O Hf Hf O O O O O O O O Hf O Hf O Hf Hf O Hf O Hf O Hf O Hf Hf O Hf O O Hf O Hf Hf O O Hf O Hf O O Y Y O O O O O Y La O La La O La O O O Y", "tags": "11101010001001110000010010011111101100010101111100010010000101001011001012222211221111222121212211221211112221111112122212222121211121212221121111111111111111111111", "positions_angstrom": [[3.35, 5.901, 9.885], [1.569, 8.063, 11.944], [0.248, 1.628, 9.745], [10.174, 3.996, 5.029], [2.587, 2.792, 12.538], [6.128, 1.006, 5.507], [5.586, 1.416, 10.008], [4.032, 7.667, 8.13], [0.287, 7.834, 7.345], [8.171, 8.088, 7.694], [6.192, 7.703, 14.636], [9.475, 1.37, 5.42], [5.433, 10.312, 6.401], [3.51, 4.389, 9.342], [9.748, 8.564, 9.676], [9.395, 10.556, 11.326], [9.619, 8.668, 8.095], [2.504, 10.096, 6.663], [2.319, 4.42, 5.407], [2.261, 8.677, 5.861], [0.765, 8.012, 5.8], [6.861, 6.896, 9.75], [1.303, 0.606, 6.29], [10.314, 9.224, 5.19], [7.83, 8.52, 11.578], [5.412, 8.695, 6.084], [7.575, 3.194, 5.331], [2.648, 5.537, 13.293], [5.163, 2.601, 11.098], [4.841, 3.84, 10.1], [7.163, 7.038, 11.337], [9.224, 1.35, 10.379], [10.345, 4.235, 9.616], [4.936, 7.294, 6.826], [5.479, 6.592, 13.697], [0.803, 3.086, 10.232], [6.409, 2.52, 7.633], [6.594, 1.3, 8.694], [6.242, 6.45, 7.273], [2.306, 3.357, 9.702], [8.523, 5.543, 8.253], [9.329, 8.961, 11.183], [10.264, 0.127, 6.074], [8.085, 1.11, 9.242], [1.109, 2.954, 11.854], [2.306, 9.217, 12.797], [8.218, 5.972, 11.884], [4.464, 8.578, 10.432], [9.132, 2.937, 5.737], [0.816, 5.0, 5.661], [6.099, 10.469, 7.884], [2.059, 8.073, 10.351], [6.217, 2.586, 6.008], [9.75, 4.507, 8.127], [1.768, 6.524, 12.404], [9.269, 3.171, 7.342], [0.504, 5.069, 7.259], [4.152, 6.164, 5.95], [0.719, 6.55, 5.097], [6.069, 2.844, 12.371], [3.755, 4.588, 6.18], [0.711, 4.644, 19.851], [2.544, 9.824, 8.255], [3.454, 4.271, 7.744], [-0.03, 8.3, 12.1], [7.463, 6.754, 8.266], [8.89, 2.618, 11.244], [3.69, 1.949, 11.625], [3.888, 0.28, 6.26], [4.923, 3.544, 5.682], [3.54, 7.503, 9.677], [9.679, 10.195, 7.537], [0.45, 2.56, 18.344], [2.124, 2.833, 21.429], [9.898, 2.824, 21.624], [3.528, 8.074, 21.919], [2.156, 1.076, 23.38], [7.408, 1.076, 23.38], [9.886, 4.441, 18.276], [6.176, 5.197, 14.134], [9.892, 6.321, 21.628], [7.402, 4.575, 23.394], [8.555, 2.899, 17.746], [6.039, 6.26, 17.493], [3.228, 2.822, 17.883], [8.614, 8.041, 15.955], [8.775, 4.571, 21.919], [2.152, 4.573, 23.389], [-0.283, 1.069, 23.438], [6.114, 4.599, 19.435], [2.115, 6.318, 21.432], [5.811, 9.824, 17.541], [7.365, 6.319, 21.434], [7.262, 6.375, 19.247], [7.375, 2.835, 21.433], [9.899, 9.819, 21.62], [5.939, 1.053, 19.446], [3.354, 4.563, 19.743], [0.866, 2.824, 23.011], [7.405, 8.072, 23.384], [3.252, 8.044, 19.779], [4.963, 8.079, 23.449], [4.52, 8.176, 17.944], [9.764, 1.188, 17.442], [7.157, 1.05, 15.059], [8.865, 6.216, 17.834], [3.528, 4.575, 21.918], [6.117, 2.827, 23.016], [4.644, 9.824, 21.627], [2.952, 1.078, 19.762], [8.506, 1.075, 19.737], [8.562, 4.547, 19.808], [8.563, 8.189, 19.613], [1.198, 5.199, 17.429], [3.221, 9.872, 17.939], [-0.287, 8.072, 23.444], [4.651, 4.591, 17.946], [4.968, 1.075, 23.441], [8.78, 8.07, 21.916], [4.961, 4.575, 23.448], [7.228, 9.87, 19.247], [3.534, 1.077, 21.915], [2.153, 8.072, 23.386], [6.112, 6.324, 23.019], [4.649, 2.828, 21.626], [7.164, 2.772, 19.258], [4.641, 6.327, 21.633], [1.892, 9.612, 19.374], [2.122, 9.822, 21.431], [1.943, 6.191, 19.321], [9.802, 8.328, 17.542], [5.794, 2.811, 17.609], [0.865, 9.819, 23.011], [3.79, 8.275, 16.061], [7.374, 9.822, 21.432], [2.019, 2.966, 19.444], [-0.289, 4.571, 23.445], [8.785, 1.071, 21.914], [6.115, 9.824, 23.013], [0.809, 7.778, 19.0], [4.054, 4.373, 16.036], [0.861, 6.319, 23.015], [6.053, 8.064, 19.387], [4.461, 1.091, 17.949], [5.743, 6.903, 12.13], [3.273, 4.272, 12.526], [2.154, 3.176, 15.885], [2.346, 6.618, 15.992], [3.45, 6.371, 17.915], [8.432, 10.051, 17.496], [8.346, 4.229, 15.186], [0.9, 8.292, 16.266], [1.757, 4.997, 14.536], [7.025, 9.561, 15.631], [8.247, 4.004, 12.872], [4.068, 1.169, 15.972], [5.861, 2.796, 15.019], [2.358, 10.083, 15.183], [0.628, 1.271, 16.024], [3.213, 10.384, 10.257], [2.51, 2.112, 13.973], [3.836, 6.471, 13.926], [0.29, 10.195, 18.371], [7.57, 6.116, 15.763]]}, "run_times": ["melt and quench of 2 cells with the learned potential PET-MAD, 64 runs (164 atoms): 2,555 to 6,030 s each on 4 vCPUs (AMD EPYC, Intel Xeon).", "r²SCAN relaxation, 128 runs (164 atoms): 91 to 1,056 s each on 16 vCPUs (AMD EPYC, Intel Xeon).", "HSE06 single point, 4 runs (164 atoms): 394 to 1,043 s each on 16 vCPUs (AMD EPYC, Intel Xeon)."]}